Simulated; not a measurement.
{"formula": "MnFe2F8", "space_group": "I-42m", "property": "magnetocrystalline anisotropy and orbital moments", "method": {"name": "r²SCAN with spin–orbit coupling, in the projected form, by second variation, without the spins' canting", "program": "dft", "known_error": "On insulators with first-row d³ or high-spin d⁵ ions in our tests, it missed the measured anisotropy by up to 0.35 meV per magnetic atom. On eight of those in the DFT code, second variation missed by up to 0.13 meV, which was half of that crystal's measured value, and gave the wrong sign for one with a tiny anisotropy. r²SCAN has no unique form for spins that can tilt. On 60 random magnets with small cells, in the DFT code but with older PAW data and coarser k-meshes, the spin–orbit part in its multicollinear form, which we trust less, differed from the projected form's by a median of 21%, and had the other sign for 6."}, "notes": ["The anisotropy is for 0 K, and includes the dipolar energy. We haven't tested the orbital moments against measurements.", "An element's sites are numbered as they come in the structure.", "The remaining notes are on the crystal's structure and ground state.", "In our tests on five chlorides and bromides, the gap in r²SCAN with a U was up to 1.5 eV too narrow. We have tested no fluoride, whose gap may be several eV too narrow.", "r²SCAN+U can choose the wrong magnetic order, or give one to a crystal that really has none."], "caution": "Some of these results are doubtful; see the notes after them.", "values": {"anisotropy_constant_MJ_per_m3": 0.16, "anisotropy_energy_meV_per_magnetic_atom": 0.04, "easy_axis": "c", "direction_is_clear_of_the_known_error": false, "orbital_moments_μB": {"spins along c": {"Mn": 0.002, "Fe": 0.013}, "spins along a": {"Mn": 0.002, "Fe": 0.014}}}, "structure": {"cell": {"a": 4.698, "c": 11.343}, "sites": [["Mn", "2a", 0, 0, 0], ["Fe", "4e", 0, 0, 0.3206], ["F", "8i", 0.2042, 0.2042, 0.1896], ["F", "8i", 0.2171, 0.2171, 0.427]], "relaxed_in": "r²SCAN+U (U = 1.7 eV on Mn and 2.5 eV on Fe)", "starting_structure": "a calculated one from the Open Quantum Materials Database"}, "ground_state": {"method": "r²SCAN+U", "program": "dft", "energy_above_hull_meV_per_atom": 31, "magnetic_order": "antiferromagnetic"}, "notes_on_the_results": {"notes": ["In the calculated order, spins are parallel out to 3.64 Å, and opposed in all of the Fe–Fe pairs at 3.69 Å and in all of the Fe–Mn pairs at 3.90 Å. The real crystal's pattern can be another.", "Spin–orbit coupling is added to the collinear state by second variation. In r²SCAN the spin moments within atomic spheres are Mn ±4.13, Fe ±3.93, F2 ±0.10 μB. This calculation leaves out the U, so its moments and gap differ from the ground state's. The magnetic atoms are taken to be those of Mn and Fe. Without spin–orbit coupling, and on a rough k-mesh, the gap is about 1.5 eV.", "The easy axis comes out as c. Spins at right angles to it, along a, cost 0.040 meV per magnetic atom more, so K = 0.155 MJ/m³. K is less than semilocal functionals usually miss by in an insulator, so which direction is easier isn't settled.", "In meV per magnetic atom, the energy along a less that along c is made of −0.012 from spin–orbit coupling in second variation and +0.053 from the dipolar fields between the atoms (without a sample's shape). Half the change in each element's spin–orbit energy is Mn +0.002, Fe −0.019, F +0.005. That splits what two elements cause together equally between them, and would add up to the first part if second order were exact.", "Orbital moments are means over a site's atoms, projected on orthogonalised (Löwdin) atomic orbitals, in second variation, and positive where parallel to the atom's spin.", "The dipolar part is summed over the spin density of the run without spin–orbit coupling. It leaves out each atom's field on itself, taking an atom to be all the points that lie nearest to it. With touching spheres as the atoms, it would be +0.058 meV per magnetic atom, in place of +0.053.", "In its projected form, r²SCAN sees the spin density only along the direction that is being tested, so a tilt of the spins away from that direction has no exchange field. Symmetry lets the spins cant when they lie along some of these directions. The projected form leaves out the energy of that canting, which can exceed the whole anisotropy, and reverse its sign. Second variation in the multicollinear form, which includes canting but can also give an ion a false anisotropy, above all one of spin ½, would make the whole energy along a less that along c +0.027 meV per magnetic atom, in place of +0.040.", "The finest k-mesh has 288 points, with a smearing of 0.05 eV. The directions are compared by their free energies at that smearing. The PAW data and the cutoff, of 627 eV, are the defaults of the DFT code.", "The remaining notes are on the crystal's structure and ground state.", "The crystal's relaxation began in space group I-4 with 11 atoms in the primitive cell, and ended within 0.03 Å of the higher symmetry of space group I-42m."]}, "run_times": {"this_property": ["r²SCAN single point (22 atoms, 36 k-points, spin-polarised): 36 s on 4 vCPUs (Intel Xeon).", "NumPy and SciPy, dipolar sum over the spin density: 27 s on 4 vCPUs (Intel Xeon).", "r²SCAN single point with force-theorem magnetic anisotropy, continued from the converged state, 3 runs (22 atoms, 36 k-points, spin-polarised): from 2.8 min to 9.8 min (288-point k-mesh for the non-self-consistent bands) on 4 vCPUs (Intel Xeon), summing to 20 min.", "Together these used 83 vCPU-minutes."]}}